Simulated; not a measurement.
{"film": "Rh", "face": "Rh(111)", "precursor": "Rh(EtCp)(chd)", "co_reactants": ["O2", "NH3"], "abbreviations": {"EtCpH": "1-ethylcyclopentadiene, C7H10", "EtCp": "ethylcyclopentadienyl, C7H9", "chd": "1,3-cyclohexadiene, C6H8", "C6H6": "benzene, C6H6"}, "about": "A calculated cycle of thermal atomic layer deposition (ALD), in growth on one face of the film itself, so it says nothing of nucleation on another material. Its values are calculated, and use a measurement only where they say so. The precursor and the process may never have been tried, and volatility wasn't calculated. * marks an adsorbed species, (g) a gas and (s) a solid. Formulas show which atoms are joined, and no multiple bonds.", "caveat": "In rev-vdW-DF2's tests of this slab with Cl, CO and an adatom, a finer k-mesh than the energies' moved an energy of adsorption by up to 0.01 eV (0.6%), a wider cell (where the site was the same) by 0.04 eV (2.1%), and more held layers by 0.06 eV (3.0%), where the percentages are of those energies' mean size. The clean slab has no moment in rev-vdW-DF2, but r²SCAN+rVV10 has a magnetic state that is 3 meV an atom lower, which isn't used.", "series": ["Thermal ALD on Rh(111) with O2 and then NH3, in which the metal's precursor changes", "Thermal ALD on Rh(111) from Rh(EtCp)(chd), in which the co-reactant changes", "Thermal ALD from Rh(EtCp)(chd) and O2 and then NH3, in which the film or its face changes"], "conditions": "Rh(EtCp)(chd) at 10 Pa for 2 s, then O2 at 100 Pa for 10 s, then NH3 at 100 Pa for 10 s, each followed by 5 s in vacuum.", "method": {"slab": "The slab was cut from the crystal at rev-vdW-DF2's lattice (a = 3.811 Å), and is 6.6 Å thick, with its lowest 50% of atoms held.", "dft": "Plane-wave PAW DFT in our DFT code. Each adsorbed fragment and each step was calculated alone on a slab about 11 to 14 Å wide. Learned potentials proposed poses and paths, and rev-vdW-DF2 gave the structures and the adsorbates' harmonic vibrations. r²SCAN+rVV10, optB88-vdW and RPBE are single points on those. optB88-vdW is close kin to rev-vdW-DF2, so their agreement shows little. RPBE has no dispersion, and can leave a molecule unbound on those structures, which acts as a false barrier to its landing, so its kinetics means little for bulky precursors.", "network": "The steps were listed by rule: the loss of each ligand, the scissions of small fragments, chosen transfers of H and of ligands, and the ways to volatile products. A step outside that list may be faster. A metal complex or silane that any of our cycles doses is taken only in the pose in which it lands, even where a step makes it on the face. Some have a form that is lower by 0.2 to about 2 eV, so such a step can be far too slow. A larger ligand breaks down only by the one or two routes that a rough search with the learned potential PET-MAD found easiest, and takes H in one order. That choice matters: for one Ru precursor, adding other cycles' carbon fragments cut the growth 7 to 600 times, and the precursor's own deposition thousands of times.", "rates": "Harmonic transition-state theory, on the adsorbates' own modes less a saddle's lowest, with those under 50 cm⁻¹ raised to that, and ideal gases with their full entropy. There's no tunnelling, and equivalent paths count once. Diffusion and a molecule's landing in its adsorbed state are assumed to have no barrier. An atom joins or leaves a solid, with no barrier, as a bare adatom. On a flat face a lone one usually lies well above the solid, so the last ligand may leave more easily at a real step or island. A metal atom can also do so with one of the face's O, as at a kink, and in a further run with one halogen. Either can give etching, which may or may not be real. Where DFT's layers of a compound film's own elements, or of Al or Zn, gather into islands, atoms also pass straight between those and the solids, which can speed etching as well as growth, though a step's values are a lone adatom's. Other atoms first have to leave theirs.", "simulation": "Our own mean-field rate equations, with 15 sites a nm² and nothing fitted to measurements, ran from the clean face for up to 100 cycles. Residues can go on building up for thousands, so even a growth that isn't marked as still changing may later fall, or stop. By-products never return, one with a metal, Si or B but no C or H leaves no faster than its vapour pressure in that functional allows (where it isn't also a reactant, and the calculated solids and 100 Pa of O2 can make it up; RPBE's is often many powers of ten above the others', and can give false etching), and the face keeps its structure. In a cycle, residues stay on top and block the face, and a solid that their chemical potentials favour is only noted. The precursor was also run by itself, on the steps that all its cycles on this face share, and once more with its metal's carbides, nitrides, oxides and phosphides free to grow and one atomic layer of the film within reach. Any carbon of its own can also become graphite, with no barrier, in a third such run, and in no other. In those three its own O, and its N except on a nitride, are crowded as its other fragments are. No other solid has a surface of its own, so the model can miss the growth of an oxide that ends a real window. The cycles ended sooner only where they repeated exactly, or were very slow to integrate. Any others are marked as still changing if their deposit varied by over 5% plus 0.005 atoms a nm² in the last 30, unless they swing. A swing's mean can depend on the time steps. Bare foreign adatoms that are under 1e-20 a site name no solid, unless the face also holds islands of them, or bare carbon chains.", "crowding": "A fragment's binding weakens as in DFT's layers of it, or of one with the same two or more atoms other than H, and steeply beyond the densest, which a small cell can make too sharp for a large ligand. Any other, and NH3, is raised by the layer's spreading pressure times its van der Waals footprint, and if it's volatile by at most its binding. Any attraction in DFT's layers is left out, unless single atoms gather into islands. A gas with a calculated vapour pressure counts as volatile above 1e-4 Pa, a sharp switch that can itself start or stop the growth. Only this cycle's own layers lend their curves, so another cycle on this face may crowd the same fragment differently. A molecule that may lie on top of the layer takes almost no room, so one that evaporates slowly can pile up past a layer. A metal complex's saddle is raised as its reactants are, and any other by the mean of its two sides. There are no hydrogen bonds between unlike species, so NH3 and H2O are hindered too much. In 5678 of our rev-vdW-DF2 calculations of a fragment or a saddle in a layer of another, made after this rule was chosen, the mean rise was 0.52 eV, and 0.80 eV by this rule, whose mean error was 0.50 eV (77% of the rises' mean size). 40% of those layers were of O, CO, Cl or F, and 75% on pure metals. A full layer can jam, since a step's products need their whole size in it, which can give a false lack of growth. Growth can be very sensitive to those sizes: making one residue 7% smaller cut one cycle's a hundredfold, and giving fragments that differ only in H their own sizes, in place of one, moved some onsets by over 200 K, in several functionals alike. The model also assumes that H crowds only H, that bare metal atoms crowd only each other, that a co-reactant's own O, N, halogen, Si, B, Al or Zn species crowd only each other (but for O beside a halide or oxide precursor), and that all the rest crowd each other. In DFT's layers those groups do crowd each other. The assumption stands in for a real layer's defects and for reactions on top of it, so the groups' amounts can add up to more than a real face holds. One further run has a single group. Where a layer was calculated in two cells, and its lone fragment binds more strongly in the wider one than in the narrower, that gain is left out, as is any smaller repulsion."}, "checks_against_measurements": ["This model missed our pass mark against published processes (70% of each outcome right, and temperatures within 50 K, better than guessing their median and 75% in order). So did an earlier version, whose cases guided its changes. It ran at its own doses, on flat faces, and is fitted to no case, but wasn't built blind to any. Growth counted, self-limited or not, at any temperature that the paper tried, unless one foreign solid stayed favoured. The figures are rev-vdW-DF2's. Its new cases are too few for a pass. Of 6 processes that grew the metal, it grew it in 3, but all of those are just old cases with one more dose. In 6 that grew an oxide or a nitride, it grew no metal, but nothing else either. For 7 precursors, its temperatures of decomposition were a mean 219 K from the published ones (42% of the absolute temperature; +162 K with its sign), or 120 K (23%; +40 K) if their carbon can become graphite, against 85 K for guessing their median. Many of the published ones are only upper bounds, and one is disputed. On the old cases, which are no test of the changes, it grew the metal in 19 of the 24 that did (RPBE in 4, and rev-vdW-DF2 in 2 if every adsorbate crowds every other), and wrongly in 3 of the 11 that didn't. It was off by 78 K (16%; +58 K) in 18 lowest reported temperatures of growth, against 47 K for guessing, and by 267 K (50%; +255 K) in 8 of decomposition, or 126 K (24%; +37 K) with graphite, against 86 K. Temperatures outside 50 to 650 °C count as those ends, and without graphite 9 of the 15 precursors didn't decompose below 650 °C. Most of the processes that grew the metal burn the ligands of Ru, Rh or Ir, and none confirms the model's growth from a chloride, or of a silicide or an aluminide.", "Against the tabulated enthalpies of 26 whole reactions of 12 precursors (halides, carbonyls and RuO₄), for each molecule of precursor, the mean absolute error was 1.57 eV (47% of the mean size) in rev-vdW-DF2, 1.59 (47%) in r²SCAN+rVV10, 1.94 (57%) in optB88-vdW and 1.76 (52%) in RPBE. Every one was too far uphill in every method, so the methods' spread doesn't show this error. VASP repeated three of them in all but RPBE, and was a further 0.05 to 0.36 eV uphill (2% to 13% of the error). In rev-vdW-DF2, 93 differences between them of over 0.3 eV (5.1 on average) were 15% off, and 95% had the right sign. So rev-vdW-DF2 missed our pass mark (0.5 eV and 15%). For 3 that burn two precursors' ligands, the mean absolute error was 5.53 eV (8.9% of the mean size) in rev-vdW-DF2, 4.46 (7.1%) in r²SCAN+rVV10, 5.67 (9.1%) in optB88-vdW and 4.88 (7.8%) in RPBE. So rev-vdW-DF2 missed our pass mark (the same).", "Against 15 barriers of small molecules on Ru, Rh, Ir and NiAl, derived from measurements (three are those of functionals that match molecular beams, one of them RPBE), the mean absolute error was 0.41 eV (46% of the mean size) in rev-vdW-DF2, 0.50 (55%) in r²SCAN+rVV10, 0.35 (39%) in optB88-vdW and 0.16 (18%) in RPBE. On average rev-vdW-DF2 put the 7 from the gas 0.56 eV (77%) too low, the 5 splittings on the surface 0.29 eV (31%) too low and the 3 recombinations 0.28 eV (22%) too high. In rev-vdW-DF2, 29 differences between them of over 0.2 eV (0.87 on average) were 58% off, and 86% had the right sign. So rev-vdW-DF2 missed our pass mark (0.2 eV and 25%, with differences under 50% off and 85% right in sign). RPBE met it. Trends between faces are barely tested. No measured case had a halogen, a precursor or a large ligand, or was on Mo or a silicide.", "Against 9 binding energies of H, O and small molecules on Ru, Rh and Ir, derived from measurements, the mean absolute error was 0.33 eV (29% of the mean size) in rev-vdW-DF2, 0.49 (43%) in r²SCAN+rVV10, 0.33 (29%) in optB88-vdW and 0.29 (25%) in RPBE. In rev-vdW-DF2, all of them were too strong. RPBE's error is mostly that of NH₃ and two alkanes, which it binds too weakly or not at all. In rev-vdW-DF2, 7 differences between them of over 0.2 eV (0.61 on average) were 25% off, and 100% had the right sign. So rev-vdW-DF2 missed our pass mark (0.2 eV and 25%, with differences under 50% off and 85% right in sign). Trends between faces are barely tested. No measured case had a halogen, a precursor or a large ligand, or was on Mo or a compound."], "this_network": {"fragments": 136, "steps": {"with a saddle": 234, "with an estimated top": 5, "left out for want of a value": 1}, "layers": 18, "left_out": ["CH2* + O* → CH* + OH*"]}, "how_steps_are_given": "Each functional's list is the reaction energy and the barrier (electronic, in eV), and log10 of the rate constant per second at 200, 300 and 400 °C. All are for the bare face, and count from reactants that lie apart, so crowding changes them. A rate is the constant times each reactant's coverage, and a landing's is for one site at its dose's pressure. The bonds and the prefactor are rev-vdW-DF2's, and the prefactor goes with the electronic barrier at 300 °C. The lists of fastest steps rank only scissions, chosen transfers and desorption, and not additions or most other reverse steps, which may be faster.", "cycle": {"simulation": "rev-vdW-DF2's at 275 °C", "outcome": "self-limited growth", "its last cycle's balance for each Rh atom, to two figures, without traces but with side reactions, which an endless supply of gas can make huge": "Rh(EtCp)(chd)(g) + 9.6 O2(g) → Rh(s) + 0.84 C6H6(g) + 7.9 CO2(g) + 0.08 CO(g) + 2.6 H2(g) + 3.3 H2O(g)", "route": "One closed route along that cycle's net flows, for one unit of Rh. Others run beside it, so its net reaction needn't be the balance. On balance this route takes up no NH3.", "net": {"reaction": "Rh(EtCp)(chd)(g) + 39/4 O2(g) → Rh(s) + C6H6(g) + 7 CO2(g) + 11/2 H2O(g)", "electronic energy, and free energy at 200, 300 and 400 °C with each gas at 1 bar, in eV": {"rev-vdW-DF2": [-40.76, -42.31, -42.67, -43.04], "r²SCAN+rVV10": [-40.3, -41.84, -42.21, -42.57], "optB88-vdW": [-40.84, -42.39, -42.76, -43.12], "RPBE": [-40.36, -41.91, -42.27, -42.64]}, "agreement": "The functionals agree on the sign at 300 °C, where they differ by up to 0.55 eV, or 1% of its mean size.", "by_other_methods": {"about": "Enthalpy at 298 K, partly from measurement. The gases and the solid's free atoms are in each method, in Gaussians, with rev-vdW-DF2's vibrations. The atoms condense by their elements' measured enthalpies of sublimation (CRC Handbook, 2000), and a compound forms from its elements in rev-vdW-DF2. It has no spin–orbit coupling, whose lowering of a heavy atom would put deposition further downhill. No rate or simulation uses it. Against the tabulated enthalpies of 12 reductions of gaseous halides and oxides by H₂, the mean absolute error was 0.46 eV (20% of the mean size) in ωB97M-V, 0.55 (23%) in ωB97M(2) and 0.35 (15%) in CCSD(T). So ωB97M-V missed our pass mark (0.5 eV and 15%). On the 26 reactions by which the slabs' methods were checked, the mean absolute error was 0.72 eV (21% of the mean size) in ωB97M-V, 0.85 (25%) in ωB97M(2) and 0.32 (9.4%) in CCSD(T). On the 3 that burn ligands, the mean absolute error was 1.68 eV (2.7% of the mean size) in ωB97M-V, 1.68 (2.7%) in ωB97M(2) and 0.32 (2.1%) in CCSD(T) (on the 1 that gave a value). No scored case had Rh or Ir.", "enthalpy_at_25_°C_eV": {"CCSD(T)": -43.1, "ωB97M-V": -42.82, "ωB97M(2)": -42.26}}}, "doses": [{"dose": "Rh(EtCp)(chd)", "sum": "Rh(EtCp)(chd)(g) + 7/2 O* → Rh(s) + C6H6(g) + CCHCHCHCCHC* + 7/2 H2O(g)", "steps": [{"step": "Rh(EtCp)(chd)(g) → Rh(EtCp)(chd)*", "rev-vdW-DF2": [-1.5, 0.0, 3.7, 3.6, 3.6], "r²SCAN+rVV10": [-1.91, 0.0, 3.7, 3.6, 3.6], "optB88-vdW": [-1.52, 0.0, 3.7, 3.6, 3.6], "RPBE": [0.54, 0.54, -6.9, -5.8, -5.0]}, {"step": "Rh(EtCp)(chd)* → Rh(cyclo[C(CHCH3)CHCHCHCH])(chd)* + H*", "rev-vdW-DF2": [-2.14, 0.36, 10.4, 10.8, 11.2], "r²SCAN+rVV10": [-2.43, 0.32, 10.8, 11.2, 11.5], "optB88-vdW": [-2.07, 0.45, 9.4, 10.1, 10.5], "RPBE": [-0.86, 0.55, 8.3, 9.1, 9.7], "bonds_at_the_saddle": "C–H 1.43 Å", "log10_prefactor": 14.0}, {"step": "Rh(cyclo[C(CHCH3)CHCHCHCH])(chd)* → Rh(chd)* + cyclo[C(CHCH3)CHCHCHCH]*", "rev-vdW-DF2": [-0.38, 6.9, 8.1, 8.9], "r²SCAN+rVV10": [-0.34, 0.6, 6.9, 8.1, 8.9], "optB88-vdW": [-0.37, 0.62, 6.8, 8.0, 8.8], "RPBE": [-1.04, 0.57, 7.3, 8.4, 9.1], "bonds_at_the_saddle": "Rh–C 3.06 Å", "log10_prefactor": 13.4}, {"step": "Rh(chd)* → Rh(cyclo[CH2CHCHCHCHCH])* + H*", "rev-vdW-DF2": [-0.45, 0.58, 6.8, 7.7, 8.3], "r²SCAN+rVV10": [-0.64, 0.51, 7.5, 8.3, 8.8], "optB88-vdW": [-0.33, 0.63, 6.2, 7.2, 7.9], "RPBE": [0.3, 1.04, 1.8, 3.5, 4.8], "bonds_at_the_saddle": "C–H 1.18 Å", "log10_prefactor": 12.7}, {"step": "Rh(cyclo[CH2CHCHCHCHCH])* → Rh* + cyclo[CH2CHCHCHCHCH]*", "note": "Its top is the highest of several saddles.", "rev-vdW-DF2": [-0.04, 0.8, 4.4, 5.8, 6.9], "r²SCAN+rVV10": [-0.05, 0.88, 3.5, 5.1, 6.2], "optB88-vdW": [-0.01, 0.79, 4.4, 5.9, 6.9], "RPBE": [0.1, 0.73, 5.1, 6.4, 7.3], "bonds_at_the_saddle": "Rh–C 2.10 Å", "log10_prefactor": 12.8}, {"step": "cyclo[C(CHCH3)CHCHCHCH]* → cyclo[C(CHCH2)CHCHCHCH]* + H*", "rev-vdW-DF2": [-0.15, 0.6, 7.4, 8.3, 9.0], "r²SCAN+rVV10": [-0.24, 0.57, 7.7, 8.6, 9.2], "optB88-vdW": [-0.04, 0.71, 6.2, 7.4, 8.2], "RPBE": [0.04, 0.75, 5.9, 7.1, 7.9], "bonds_at_the_saddle": "C–H 1.34 Å", "log10_prefactor": 13.6}, {"step": "cyclo[C(CHCH2)CHCHCHCH]* → cyclo[C(CHCH)CHCHCHCH]* + H*", "rev-vdW-DF2": [0.0, 0.54, 8.7, 9.5, 10.0], "r²SCAN+rVV10": [-0.07, 0.51, 9.0, 9.7, 10.2], "optB88-vdW": [0.11, 0.64, 7.6, 8.5, 9.2], "RPBE": [0.12, 0.66, 7.4, 8.4, 9.1], "bonds_at_the_saddle": "C–H 1.61 Å", "log10_prefactor": 14.2}, {"step": "cyclo[C(CHCH)CHCHCHCH]* → cyclo[C(CHC)CHCHCHCH]* + H*", "rev-vdW-DF2": [0.0, 0.55, 8.5, 9.3, 9.9], "r²SCAN+rVV10": [-0.05, 0.56, 8.4, 9.3, 9.9], "optB88-vdW": [0.05, 0.62, 7.8, 8.8, 9.4], "RPBE": [0.02, 0.59, 8.0, 9.0, 9.6], "bonds_at_the_saddle": "C–H 1.59 Å", "log10_prefactor": 14.2}, {"step": "cyclo[C(CHC)CHCHCHCH]* → CHCHCHCHCCHC*", "rev-vdW-DF2": [0.27, 1.13, 1.5, 3.5, 4.9], "r²SCAN+rVV10": [0.23, 1.18, 0.9, 3.1, 4.5], "optB88-vdW": [0.34, 1.2, 0.8, 2.9, 4.4], "RPBE": [0.34, 1.2, 0.7, 2.9, 4.4], "bonds_at_the_saddle": "C–C 1.96 Å", "log10_prefactor": 13.5}, {"step": "cyclo[CH2CHCHCHCHCH]* → C6H6* + H*", "rev-vdW-DF2": [-0.6, 0.34, 10.4, 10.8, 11.2], "r²SCAN+rVV10": [-0.66, 0.33, 10.4, 10.9, 11.2], "optB88-vdW": [-0.53, 0.43, 9.5, 10.1, 10.5], "RPBE": [-0.47, 0.44, 9.3, 10.0, 10.4], "bonds_at_the_saddle": "C–H 1.51 Å", "log10_prefactor": 13.8}, {"step": "CHCHCHCHCCHC* → CCHCHCHCCHC* + H*", "rev-vdW-DF2": [-0.17, 0.43, 9.6, 10.3, 10.7], "r²SCAN+rVV10": [-0.29, 0.35, 10.4, 10.9, 11.3], "optB88-vdW": [-0.1, 0.51, 8.8, 9.6, 10.2], "RPBE": [-0.12, 0.49, 9.0, 9.7, 10.3], "bonds_at_the_saddle": "C–H 1.55 Å", "log10_prefactor": 14.0}, {"step": "C6H6* → C6H6(g)", "rev-vdW-DF2": [2.39, 2.39, -7.8, -3.4, -0.4], "r²SCAN+rVV10": [2.81, 2.81, -12.3, -7.1, -3.5], "optB88-vdW": [2.21, 2.21, -5.9, -1.8, 1.0], "RPBE": [11.1, 12.2, 13.0], "log10_prefactor": 17.6}, {"step": "Rh* → Rh(s)", "reaction_energy_eV": {"rev-vdW-DF2": -1.55, "r²SCAN+rVV10": -1.62, "optB88-vdW": -1.47, "RPBE": -1.36}}, {"step": "H* + O* → OH*", "times": "7", "rev-vdW-DF2": [0.29, 1.29, 0.6, 2.9, 4.5], "r²SCAN+rVV10": [0.29, 1.4, -0.6, 1.9, 3.7], "optB88-vdW": [0.25, 1.3, 0.4, 2.8, 4.4], "RPBE": [0.3, 1.27, 0.8, 3.1, 4.7], "bonds_at_the_saddle": "O–H 1.36 Å", "log10_prefactor": 14.2}, {"step": "2 OH* → H2O* + O*", "times": "7/2", "rev-vdW-DF2": [-0.26, 0.11, 12.1, 12.2, 12.2], "r²SCAN+rVV10": [-0.11, 0.26, 10.5, 10.9, 11.1], "optB88-vdW": [-0.26, 0.11, 12.1, 12.2, 12.2], "RPBE": [-0.53, 0.0, 13.0, 13.1, 13.1], "bonds_at_the_saddle": "O–H 1.32 Å, H–O 1.14 Å", "log10_prefactor": 13.2}, {"step": "H2O* → H2O(g)", "times": "7/2", "rev-vdW-DF2": [0.5, 0.5, 10.1, 10.8, 11.3], "r²SCAN+rVV10": [0.64, 0.64, 8.6, 9.6, 10.2], "optB88-vdW": [0.51, 0.51, 10.0, 10.7, 11.2], "RPBE": [0.08, 0.08, 13.0, 13.1, 13.1], "log10_prefactor": 15.2}]}, {"dose": "O2", "sum": "CCHCHCHCCHC* + 39/4 O2(g) → 7 CO2(g) + 2 H2O(g) + 7/2 O*", "steps": [{"step": "O2(g) → O2*", "times": "39/4", "rev-vdW-DF2": [-1.7, 0.0, 5.2, 5.1, 5.1], "r²SCAN+rVV10": [-1.71, 0.0, 5.2, 5.1, 5.1], "optB88-vdW": [-1.73, 0.0, 5.2, 5.1, 5.1], "RPBE": [-0.92, 0.0, 5.2, 5.1, 5.1]}, {"step": "O2* → 2 O*", "times": "39/4", "rev-vdW-DF2": [-2.72, 0.09, 12.3, 12.4, 12.5], "r²SCAN+rVV10": [-2.93, 0.15, 11.6, 11.9, 12.0], "optB88-vdW": [-2.72, 0.08, 12.4, 12.5, 12.6], "RPBE": [-2.58, 0.11, 12.0, 12.2, 12.3], "bonds_at_the_saddle": "O–O 1.65 Å", "log10_prefactor": 13.2}, {"step": "CCHCHCHCCHC* + O* → CCHCCHCHCHCO*", "rev-vdW-DF2": [0.11, 1.67, -4.5, -1.4, 0.7], "r²SCAN+rVV10": [0.18, 1.84, -6.3, -2.9, -0.5], "optB88-vdW": [0.1, 1.68, -4.6, -1.5, 0.7], "RPBE": [0.03, 1.68, -4.6, -1.5, 0.7], "bonds_at_the_saddle": "C–O 1.91 Å", "log10_prefactor": 13.3}, {"step": "CCHCCHCHCHCO* → CHCHCHCCHC* + CO*", "rev-vdW-DF2": [-0.47, 0.75, 6.4, 7.8, 8.7], "r²SCAN+rVV10": [-0.46, 0.83, 5.6, 7.0, 8.1], "optB88-vdW": [-0.41, 0.74, 6.6, 7.9, 8.8], "RPBE": [-0.6, 0.54, 8.6, 9.6, 10.2], "bonds_at_the_saddle": "C–C 1.81 Å", "log10_prefactor": 14.3}, {"step": "CHCHCHCCHC* → CCHCHCCHC* + H*", "rev-vdW-DF2": [-0.27, 0.34, 10.7, 11.1, 11.5], "r²SCAN+rVV10": [-0.34, 0.31, 10.9, 11.4, 11.7], "optB88-vdW": [-0.22, 0.39, 10.1, 10.6, 11.0], "RPBE": [-0.24, 0.37, 10.3, 10.8, 11.2], "bonds_at_the_saddle": "C–H 1.56 Å", "log10_prefactor": 14.1}, {"step": "CCHCHCCHC* + O* → CCHCHC(O)CHC*", "rev-vdW-DF2": [0.36, 1.25, 0.0, 2.3, 4.0], "r²SCAN+rVV10": [0.38, 1.45, -2.2, 0.5, 2.4], "optB88-vdW": [0.33, 1.14, 1.1, 3.2, 4.8], "RPBE": [0.3, 1.11, 1.4, 3.5, 4.9], "bonds_at_the_saddle": "C–O 2.02 Å", "log10_prefactor": 13.2}, {"step": "CCHCHC(O)CHC* → CCHCO* + CHCHC*", "rev-vdW-DF2": [0.11, 0.86, 4.7, 6.3, 7.4], "r²SCAN+rVV10": [0.06, 0.98, 3.4, 5.2, 6.5], "optB88-vdW": [0.14, 0.84, 5.0, 6.5, 7.6], "RPBE": [0.04, 0.66, 6.9, 8.1, 8.9], "bonds_at_the_saddle": "C–C 1.93 Å", "log10_prefactor": 13.9}, {"step": "CCHCO* → CHC* + CO*", "rev-vdW-DF2": [0.63, 8.0, 9.1, 9.9], "r²SCAN+rVV10": [-0.65, 0.71, 7.1, 8.4, 9.3], "optB88-vdW": [-0.57, 0.55, 8.8, 9.8, 10.5], "RPBE": [-0.71, 0.41, 10.3, 11.0, 11.6], "bonds_at_the_saddle": "C–C 2.02 Å", "log10_prefactor": 14.7}, {"step": "CHCHC* → CCHC* + H*", "rev-vdW-DF2": [0.23, 0.75, 6.4, 7.6, 8.4], "r²SCAN+rVV10": [0.19, 0.75, 6.4, 7.6, 8.4], "optB88-vdW": [0.32, 0.84, 5.5, 6.8, 7.8], "RPBE": [0.29, 0.81, 5.8, 7.1, 8.0], "bonds_at_the_saddle": "C–H 1.63 Å", "log10_prefactor": 14.2}, {"step": "CCHC* → CHC* + C*", "rev-vdW-DF2": [-0.02, 1.13, 2.1, 4.2, 5.6], "r²SCAN+rVV10": [-0.18, 1.13, 2.2, 4.2, 5.6], "optB88-vdW": [0.04, 1.13, 2.2, 4.2, 5.6], "RPBE": [0.07, 1.18, 1.6, 3.7, 5.2], "bonds_at_the_saddle": "C–C 2.15 Å", "log10_prefactor": 14.1}, {"step": "CHC* → CH* + C*", "times": "2", "rev-vdW-DF2": [-0.45, 0.87, 3.6, 5.2, 6.3], "r²SCAN+rVV10": [-0.57, 0.85, 3.9, 5.4, 6.5], "optB88-vdW": [-0.45, 0.86, 3.7, 5.2, 6.3], "RPBE": [-0.42, 0.87, 3.6, 5.1, 6.3], "bonds_at_the_saddle": "C–C 2.29 Å", "log10_prefactor": 12.8}, {"step": "CH* + O* → HCO*", "times": "2", "rev-vdW-DF2": [0.4, 1.68, -4.6, -1.5, 0.7], "r²SCAN+rVV10": [0.52, 1.84, -6.3, -2.9, -0.4], "optB88-vdW": [0.36, 1.69, -4.6, -1.5, 0.7], "RPBE": [0.28, 1.66, -4.4, -1.3, 0.9], "bonds_at_the_saddle": "C–O 1.81 Å", "log10_prefactor": 13.3}, {"step": "HCO* → CO* + H*", "times": "2", "rev-vdW-DF2": [-1.08, 0.34, 10.3, 10.8, 11.2], "r²SCAN+rVV10": [-1.15, 0.31, 10.7, 11.2, 11.5], "optB88-vdW": [-1.01, 0.39, 9.8, 10.4, 10.9], "RPBE": [-1.15, 0.35, 10.2, 10.8, 11.2], "bonds_at_the_saddle": "C–H 1.19 Å", "log10_prefactor": 13.9}, {"step": "C* + O* → CO*", "times": "3", "rev-vdW-DF2": [-0.96, 1.84, -6.1, -2.7, -0.3], "r²SCAN+rVV10": [-0.79, 2.03, -8.2, -4.4, -1.8], "optB88-vdW": [-1.0, 1.84, -6.1, -2.7, -0.3], "RPBE": [-1.24, 1.8, -5.7, -2.4, 0.0], "bonds_at_the_saddle": "C–O 1.86 Å", "log10_prefactor": 13.5}, {"step": "CO* + O* → CO2*", "times": "7", "rev-vdW-DF2": [0.95, 1.43, -2.1, 0.6, 2.5], "r²SCAN+rVV10": [1.12, 1.54, -3.2, -0.3, 1.7], "optB88-vdW": [0.86, 1.39, -1.6, 1.0, 2.9], "RPBE": [0.38, 1.36, -1.2, 1.3, 3.1], "bonds_at_the_saddle": "O–C 1.78 Å", "log10_prefactor": 13.2}, {"step": "CO2* → CO2(g)", "times": "7", "rev-vdW-DF2": [0.17, 0.17, 12.3, 12.4, 12.5], "r²SCAN+rVV10": [0.27, 0.27, 11.3, 11.6, 11.8], "optB88-vdW": [0.23, 0.23, 11.7, 11.9, 12.1], "RPBE": [-0.11, 0.0, 13.0, 13.1, 13.1], "log10_prefactor": 14.0}, {"step": "H* + O* → OH*", "times": "4", "values": "as above"}, {"step": "2 OH* → H2O* + O*", "times": "2", "values": "as above"}, {"step": "H2O* → H2O(g)", "times": "2", "values": "as above"}]}]}, "competing_reactions": {"fastest_steps_of_each_reactant_and_ligand": {"Rh(EtCp)(chd)*": [{"step": "Rh(EtCp)(chd)* → Rh(cyclo[C(CHCH3)CHCHCHCH])(chd)* + H*", "values": "as above"}, {"step": "Rh(EtCp)(chd)* → Rh(chd)* + (EtCp)*", "note": "Its top isn't a converged saddle, but is held where a learned potential's was.", "rev-vdW-DF2": [-2.06, 0.37, 9.2, 9.7, 10.2], "r²SCAN+rVV10": [-2.21, 0.36, 9.2, 9.8, 10.2], "optB88-vdW": [-2.06, 0.36, 9.2, 9.8, 10.2], "RPBE": [-1.63, 0.64, 6.2, 7.3, 8.1], "log10_prefactor": 13.0}, {"step": "Rh(EtCp)(chd)* → Rh(cyclo[CH2CHCHCHCHCH])(EtCp)* + H*", "rev-vdW-DF2": [-2.26, 0.77, 6.1, 7.3, 8.2], "r²SCAN+rVV10": [-2.59, 0.81, 5.6, 6.9, 7.8], "optB88-vdW": [-2.11, 0.76, 6.1, 7.3, 8.2], "RPBE": [-0.92, 7.7, 8.7, 9.3], "bonds_at_the_saddle": "C–H 1.48 Å", "log10_prefactor": 14.0}, {"step": "Rh(EtCp)(chd)* → Rh(EtCp)(chd)(g)", "rev-vdW-DF2": [1.5, 1.5, 1.8, 4.5, 6.4], "r²SCAN+rVV10": [1.91, 1.91, -2.6, 0.9, 3.3], "optB88-vdW": [1.52, 1.52, 1.6, 4.4, 6.3], "RPBE": [-0.54, 0.0, 13.0, 13.1, 13.1], "log10_prefactor": 17.7}], "O2*": [{"step": "O2* → 2 O*", "values": "as above"}, {"step": "O2* → O2(g)", "rev-vdW-DF2": [1.7, 1.7, -1.0, 2.1, 4.2], "r²SCAN+rVV10": [1.71, 1.71, -1.1, 2.0, 4.1], "optB88-vdW": [1.73, 1.73, -1.3, 1.8, 3.9], "RPBE": [0.92, 0.92, 7.3, 8.9, 10.0], "log10_prefactor": 17.0}], "NH3*": [{"step": "NH3* → NH3(g)", "rev-vdW-DF2": [1.14, 1.14, 4.3, 6.2, 7.5], "r²SCAN+rVV10": [1.26, 1.26, 3.0, 5.1, 6.5], "optB88-vdW": [1.13, 1.13, 4.4, 6.2, 7.5], "RPBE": [0.59, 0.59, 10.1, 11.0, 11.6], "log10_prefactor": 16.2}, {"step": "NH3* + O* → NH2* + OH*", "rev-vdW-DF2": [0.42, 1.04, 2.2, 4.0, 5.2], "r²SCAN+rVV10": [0.34, 1.04, 2.1, 3.9, 5.2], "optB88-vdW": [0.44, 1.03, 2.2, 4.0, 5.3], "RPBE": [0.59, 1.06, 1.9, 3.7, 5.0], "bonds_at_the_saddle": "N–H 2.11 Å, H–O 0.99 Å", "log10_prefactor": 13.1}, {"step": "NH3* + NH* → 2 NH2*", "rev-vdW-DF2": [0.42, 1.15, 1.4, 3.3, 4.6], "r²SCAN+rVV10": [0.39, 1.19, 1.0, 2.9, 4.3], "optB88-vdW": [0.41, 1.15, 1.4, 3.3, 4.6], "RPBE": [0.48, 1.18, 1.1, 3.1, 4.4], "bonds_at_the_saddle": "N–H 1.21 Å, H–N 1.38 Å", "log10_prefactor": 13.4}, {"step": "NH3* → NH2* + H*", "rev-vdW-DF2": [0.13, 1.37, -0.7, 1.6, 3.2], "r²SCAN+rVV10": [0.05, 1.38, -0.8, 1.5, 3.1], "optB88-vdW": [0.19, 1.42, -1.3, 1.1, 2.7], "RPBE": [0.29, 1.52, -2.3, 0.2, 2.0], "bonds_at_the_saddle": "N–H 1.43 Å", "log10_prefactor": 13.6}], "(EtCp)*": [{"step": "(EtCp)* → cyclo[C(CHCH3)CHCHCHCH]* + H*", "rev-vdW-DF2": [-0.46, 0.34, 10.3, 10.8, 11.2], "r²SCAN+rVV10": [-0.56, 0.31, 10.7, 11.1, 11.4], "optB88-vdW": [-0.39, 0.43, 9.4, 10.1, 10.5], "RPBE": [-0.27, 0.48, 8.9, 9.7, 10.2], "bonds_at_the_saddle": "C–H 1.42 Å", "log10_prefactor": 13.8}, {"step": "(EtCp)* + O* → cyclo[C(CHCH3)CHCHCHCH]* + OH*", "rev-vdW-DF2": [-0.17, 1.08, 2.7, 4.5, 5.8], "r²SCAN+rVV10": [-0.27, 1.16, 1.8, 3.8, 5.2], "optB88-vdW": [-0.14, 1.08, 2.7, 4.5, 5.8], "RPBE": [0.03, 1.02, 3.3, 5.0, 6.2], "bonds_at_the_saddle": "C–H 1.44 Å, H–O 1.14 Å", "log10_prefactor": 14.0}], "chd*": [{"step": "chd* → cyclo[CH2CHCHCHCHCH]* + H*", "rev-vdW-DF2": [-0.62, 0.29, 10.2, 10.7, 11.1], "r²SCAN+rVV10": [-0.73, 0.28, 10.3, 10.8, 11.1], "optB88-vdW": [-0.52, 0.32, 9.9, 10.4, 10.8], "RPBE": [-0.45, 0.31, 10.0, 10.5, 10.9], "bonds_at_the_saddle": "C–H 1.14 Å", "log10_prefactor": 13.3}, {"step": "chd* → chd(g)", "rev-vdW-DF2": [2.4, 2.4, -7.2, -2.7, 0.4], "r²SCAN+rVV10": [2.81, 2.81, -11.5, -6.3, -2.7], "optB88-vdW": [2.3, 2.3, -6.1, -1.9, 1.1], "RPBE": [0.7, 0.7, 11.0, 12.2, 13.1], "log10_prefactor": 18.4}]}, "the_precursor_alone": {"about": "One dose and purge of the precursor on the clean face at 400 °C, in rev-vdW-DF2's simulation.", "gases_given_off_less_taken_up_per_nm2": {"H2(g)": 8.4, "Rh(EtCp)(chd)(g)": -1.6, "C6H6(g)": 0.23, "chd(g)": 0.022}, "left_on_each_nm2": {"CCHCHC(C)CHC*": 2.4, "CCHCHC*": 0.47}, "one_of_its_routes": "Rh(EtCp)(chd)(g) → Rh(s) + C6H6(g) + CCHCHC(C)CHC* + 4 H2(g)", "steps": [{"step": "Rh(EtCp)(chd)(g) → Rh(EtCp)(chd)*", "values": "as above"}, {"step": "Rh(EtCp)(chd)* → Rh(cyclo[C(CHCH3)CHCHCHCH])(chd)* + H*", "values": "as above"}, {"step": "Rh(cyclo[C(CHCH3)CHCHCHCH])(chd)* → Rh(chd)* + cyclo[C(CHCH3)CHCHCHCH]*", "values": "as above"}, {"step": "Rh(chd)* → Rh(cyclo[CH2CHCHCHCHCH])* + H*", "values": "as above"}, {"step": "Rh(cyclo[CH2CHCHCHCHCH])* → Rh* + cyclo[CH2CHCHCHCHCH]*", "values": "as above"}, {"step": "cyclo[C(CHCH3)CHCHCHCH]* → cyclo[C(CHCH2)CHCHCHCH]* + H*", "values": "as above"}, {"step": "cyclo[C(CHCH2)CHCHCHCH]* → cyclo[C(CHCH)CHCHCHCH]* + H*", "values": "as above"}, {"step": "cyclo[C(CHCH)CHCHCHCH]* → cyclo[C(CHC)CHCHCHCH]* + H*", "values": "as above"}, {"step": "cyclo[C(CHC)CHCHCHCH]* → CHCHCHC(CH)CHC*", "rev-vdW-DF2": [0.55, 1.17, 0.9, 3.0, 4.5], "r²SCAN+rVV10": [0.51, 1.19, 0.7, 2.8, 4.3], "optB88-vdW": [0.66, 1.26, -0.1, 2.2, 3.8], "RPBE": [0.67, 1.26, -0.1, 2.2, 3.8], "bonds_at_the_saddle": "C–C 1.99 Å", "log10_prefactor": 13.3}, {"step": "CHCHCHC(CH)CHC* → CCHCHC(CH)CHC* + H*", "rev-vdW-DF2": [-0.14, 0.44, 9.7, 10.4, 10.8], "r²SCAN+rVV10": [-0.21, 0.41, 10.0, 10.6, 11.0], "optB88-vdW": [-0.07, 0.51, 9.0, 9.8, 10.3], "RPBE": [-0.1, 0.49, 9.2, 9.9, 10.5], "bonds_at_the_saddle": "C–H 1.59 Å", "log10_prefactor": 14.2}, {"step": "cyclo[CH2CHCHCHCHCH]* → C6H6* + H*", "values": "as above"}, {"step": "CCHCHC(CH)CHC* → CCHCHC(C)CHC* + H*", "rev-vdW-DF2": [-0.15, 0.42, 10.3, 10.9, 11.3], "r²SCAN+rVV10": [-0.17, 0.44, 10.0, 10.7, 11.1], "optB88-vdW": [-0.15, 0.42, 10.2, 10.8, 11.3], "RPBE": [-0.29, 0.3, 11.5, 11.9, 12.2], "bonds_at_the_saddle": "C–H 1.59 Å", "log10_prefactor": 14.6}, {"step": "C6H6* → C6H6(g)", "values": "as above"}, {"step": "2 H* → H2*, with no saddle by assumption", "times": "4", "note": "Many starts of H2* fell apart as they relaxed on the learned potential PET-MAD, so the simulation lets it split and rejoin with no saddle, beside any path that has one. DFT didn't test that.", "reaction_energy_eV": {"rev-vdW-DF2": 0.57, "r²SCAN+rVV10": 0.62, "optB88-vdW": 0.53, "RPBE": 0.53}}, {"step": "H2* → H2(g)", "times": "4", "rev-vdW-DF2": [0.47, 0.47, 9.4, 10.2, 10.7], "r²SCAN+rVV10": [0.65, 0.65, 7.4, 8.6, 9.3], "optB88-vdW": [0.39, 0.39, 10.3, 10.9, 11.3], "RPBE": [0.22, 0.22, 12.0, 12.3, 12.6], "log10_prefactor": 14.3}, {"step": "Rh* → Rh(s)", "values": "as above"}]}, "by_thermodynamics": {"about": "Each reactant's most favourable overall reaction by itself or with the film, whatever its rate, among the calculated solids and this network's gases, by rev-vdW-DF2's free energy at 300 °C.", "Rh(EtCp)(chd)": {"reaction": "Rh(EtCp)(chd)(g) → Rh(s) + 35/4 C(s) + 17/4 CH4(g)", "electronic energy, and free energy at 200, 300 and 400 °C with each gas at 1 bar, in eV": {"rev-vdW-DF2": [-5.1, -7.24, -7.64, -8.02], "r²SCAN+rVV10": [-5.25, -7.4, -7.79, -8.17], "optB88-vdW": [-5.29, -7.44, -7.83, -8.21], "RPBE": [-4.25, -6.39, -6.79, -7.17]}, "agreement": "The functionals agree on the sign at 300 °C, where they differ by up to 1.04 eV, or 14% of its mean size."}, "O2": {"reaction": "Rh(s) + O2(g) → RhO2(s)", "electronic energy, and free energy at 200, 300 and 400 °C with each gas at 1 bar, in eV": {"rev-vdW-DF2": [-2.83, -1.84, -1.65, -1.45], "r²SCAN+rVV10": [-3.03, -2.04, -1.85, -1.66], "optB88-vdW": [-3.05, -2.07, -1.87, -1.68], "RPBE": [-1.83, -0.85, -0.65, -0.46]}, "agreement": "The functionals agree on the sign at 300 °C, where they differ by up to 1.22 eV, or 81% of its mean size."}, "NH3": {"reaction": "NH3(g) → 3/2 H2(g) + 1/2 N2(g)", "electronic energy, and free energy at 200, 300 and 400 °C with each gas at 1 bar, in eV": {"rev-vdW-DF2": [0.84, -0.01, -0.12, -0.24], "r²SCAN+rVV10": [0.99, 0.14, 0.03, -0.09], "optB88-vdW": [0.77, -0.08, -0.19, -0.31], "RPBE": [0.8, -0.05, -0.16, -0.28]}, "agreement": "The functionals disagree on the sign at 300 °C, where they differ by up to 0.22 eV, or 176% of its mean size."}}, "decomposition_in_the_gas": {"method": "Single points in Gaussian bases in our DFT code, on PBE0-D3(BJ) structures, for the single steps that a search with the learned potential OrbMol-v2 found likeliest. Saddles have transition-state theory's rates, and bonds that break without one a ceiling, from rejoining at every collision. The rates are for 10 Pa of the vapour in 100 Pa of N2, and are forward ones alone, so less is lost where the products rejoin. Surfaces, chains and routes of several steps aren't counted, and can be far faster. Against 5 measured rates of silanes' and aluminium alkyls' eliminations at high pressure, the rates were off by a mean factor of 18.1 in ωB97M-V, 19.8 in PBE0-D3(BJ) and 86.0 in r²SCAN-D4. As free-energy barriers, in ωB97M-V, 8 differences between them of over 0.2 eV (0.68 on average) were 29% off, and 100% had the right sign. So ωB97M-V missed our pass mark (tenfold, with differences under 50% off and 85% right in sign). No transition metal's rate was checked, nor the slowing at low pressure. These rates aren't in the simulation.", "Rh(EtCp)(chd)": {"fastest_at_400_°C": "Rh(EtCp)(chd) → Rh(EtCp) + chd", "doubts": ["A cyclic diene can pass its hydrogens to the metal and on to another ligand, or lose them as H2, in several steps, which the total lacks.", "Some of these results are doubtful; see the notes after them."], "log10 of a ceiling on the calculated channels' forward rate per second at 200, 300 and 400 °C": {"ωB97M-V": [-13.1, -7.1, -2.9], "PBE0-D3(BJ)": [-15.3, -8.9, -4.4], "r²SCAN-D4": [-17.5, -10.7, -6.0], "ωB97M(2)": [-20.3, -13.0, -7.9], "CCSD(T)": [-18.8, -11.8, -6.9]}, "notes_on_the_results": {"doubts": ["The fastest channel, Rh(EtCp)(chd) → Rh(EtCp) + chd, needs a change of spin, so its real rate may be lower by many powers of ten.", "ωB97M-V's energy of Rh(EtCp)(chd) → Rh(EtCp) + chd is 52 kJ/mol below CCSD(T)'s 373 (both electronic), so the main value is unsure."]}}, "O2": {"fastest_at_400_°C": "O2 → 2 O", "log10 of a ceiling on the calculated channels' forward rate per second at 200, 300 and 400 °C": {"ωB97M-V": [-48.3, -38.7, -32.0], "PBE0-D3(BJ)": [-49.1, -39.4, -32.5], "r²SCAN-D4": [-51.4, -41.2, -34.1], "ωB97M(2)": [-47.9, -38.4, -31.7], "CCSD(T)": [-45.8, -36.6, -30.2]}}, "NH3": {"fastest_at_400_°C": "NH3 → NH2 + H", "log10 of a ceiling on the calculated channels' forward rate per second at 200, 300 and 400 °C": {"ωB97M-V": [-38.2, -29.6, -23.6], "PBE0-D3(BJ)": [-36.8, -28.6, -22.7], "r²SCAN-D4": [-36.3, -28.1, -22.3], "ωB97M(2)": [-38.4, -29.8, -23.8], "CCSD(T)": [-37.9, -29.4, -23.5]}}}}, "simulated_growth": {"about": "Simulated every 25 °C. Growth is the metal's atoms a nm² in the last cycle, and counts from 0.15. It's unlimited, as in chemical vapour deposition, if it's over 30 or if a dose of the precursor by itself still deposits over a quarter as much after 200 to 1,900 s of it, on the shared steps, which lack any traps or routes that this cycle's add. That deposit may then still be changing, by tenfold or more. What one reactant deposits otherwise is named at about that share, and etching is a net loss of the metal. Such rates assume an endless supply of gas. Self-limited growth needn't be saturated, since the cycle may clear the residues that stop a reactant by itself. A window is where growth is self-limited, the metal's share of the deposit is within 9 at.% of the film's, the precursor doesn't go on depositing with its residues, and no foreign solid is named. One is named only if it's favoured at the end of every dose (in unlimited growth, of the precursor's), among the elements and the incomplete set of compounds, nearly all binary, that were calculated. The face also has to hold over one atom a nm² of each of its foreign elements, even if only in whole ligands, so a solid may be favoured within a window too. Of several, the one that gains most for each of its atoms is named, though another may be more stable. Where the cycles swing, and no solid passes that test in all of them, one that passes it in over half of them is named. All four functionals put every checked deposition from a halide, a carbonyl or RuO4 too far uphill, by about half of its enthalpy's mean size, so a lack of growth, or etching, may be false even where they agree.", "doubt": "Its outcome depends on steps whose tops weren't found. The precursor's carbon has no sink in the model's main runs, so any that stays shuts the face, and limits the growth by assumption. A lack of deposition by the precursor alone, or a window's upper end, is therefore no sign that it's stable. In the other limit, if its carbon can also become graphite with no barrier, which may be too easy, the precursor alone first goes on depositing at 325 °C in rev-vdW-DF2. Only bare C atoms and chains become graphite, so any other fragments can jam the face, and delay that by over 100 K. RhO2 leaves as fast as its vapour pressure in the model allows at 350 to 400 °C in RPBE. That rate is an upper bound, and the pressure can be several powers of ten off, so any etching, onset or end of growth there is unsure. Up to 400 °C the film is etched as RhO2 in only some functionals (375 to 400 °C in RPBE), so that may be their error. At 375 °C that gas's vapour pressure is about 1e-17 Pa in rev-vdW-DF2, 1e-23 Pa in r²SCAN+rVV10, 1e-18 Pa in optB88-vdW and 1e-5 Pa in RPBE.", "rev-vdW-DF2": {"outcomes": {"50 to 125 °C": "no growth of Rh, with solid C favoured", "150 to 650 °C": "self-limited growth"}, "°C": [100, 150, 200, 250, 300, 350, 400], "Rh in a cycle": [0, 2.3, 2.7, 2.7, 2.4, 2.1, 1.6], "Rh from the precursor alone, with no sink for its carbon": [0, 0, 0, 0, 0, 0, 0], "Rh from the precursor alone, if its residues can form solids, and its carbon graphite, with no barrier": [0, 0, 0, 0.007, 0, 3.3, 6.0], "C left in broken ligands by its first dose": [18, 18, 19, 19, 19, 19, 19], "at_125_°C_where_the_cycles_give_no_growth": {"left_on_each_nm2": {"O*": 14, "RhO(chd)*": 1.6, "CCHCHC(C)CHC*": 0.7, "CCHC*": 0.53}, "most_limiting_step": "The face is still slowly filling with C, of which the doses remove less than they bring."}}, "r²SCAN+rVV10": {"outcomes": {"50 to 150 °C": "no growth of Rh, with solid C favoured", "175 to 200 °C": "self-limited growth, with solid C favoured", "225 to 650 °C": "self-limited growth"}, "°C": [100, 150, 200, 250, 300, 350, 400], "Rh in a cycle": [0, 0, 1.7, 2.9, 2.9, 2.7, 2.3], "Rh from the precursor alone, with no sink for its carbon": [0, 0, 0, 0, 0, 0, 0], "Rh from the precursor alone, if its residues can form solids, and its carbon graphite, with no barrier": [0, 0, 0, 0, 0.017, 3.3, 3.7], "C left in broken ligands by its first dose": [19, 20, 20, 20, 20, 20, 20], "at_150_°C_where_the_cycles_give_no_growth": {"left_on_each_nm2": {"O*": 14, "CCHC*": 1.8, "CCHCHC(C)CHC*": 1.1}, "most_limiting_step": "The face is still slowly filling with C, of which the doses remove less than they bring."}}, "optB88-vdW": {"outcomes": {"50 to 125 °C": "no growth of Rh, with solid C favoured", "150 to 175 °C": "self-limited growth, with solid RhO2 favoured", "200 to 650 °C": "self-limited growth"}, "°C": [100, 150, 200, 250, 300, 350, 400], "Rh in a cycle": [0, 1.4, 2.7, 2.8, 2.7, 2.4, 1.5], "Rh from the precursor alone, with no sink for its carbon": [0, 0, 0, 0, 0, 0, 0], "Rh from the precursor alone, if its residues can form solids, and its carbon graphite, with no barrier": [0, 0, 0, 0, 0, 3.4, 5.8], "C left in broken ligands by its first dose": [18, 18, 18, 18, 18, 18, 18], "at_125_°C_where_the_cycles_give_no_growth": {"left_on_each_nm2": {"O*": 14, "RhO(chd)*": 2.2, "CCHCHC(C)CHC*": 0.27, "CCHC*": 0.2}}}, "RPBE": {"outcomes": {"50 to 300 °C": "no growth of Rh, with solid RhO2 favoured", "325 to 350 °C": "no growth of Rh", "375 to 650 °C": "etching"}, "°C": [100, 150, 200, 250, 300, 350, 400], "Rh in a cycle": [0, 0, 0, 0, 0, -0.074, -1.5], "Rh from the precursor alone, with no sink for its carbon": [0, 0, 0, 0, 0, 0, 0], "Rh from the precursor alone, if its residues can form solids, and its carbon graphite, with no barrier": [0, 0, 0, 0, 0, 0, 0], "C left in broken ligands by its first dose": [0, 0, 0, 0, 0, 0, 0], "at_350_°C_where_the_cycles_give_no_growth": {"left_on_each_nm2": {"O*": 8.0}}}, "rev-vdW-DF2, if every adsorbate crowds every other": {"50 to 325 °C": "no growth of Rh, with solid C favoured", "350 °C": "self-limited growth, with solid C favoured", "375 to 650 °C": "self-limited growth"}}, "one_simulated_cycle": {"about": "Cycle 3 of rev-vdW-DF2's simulation at 275 °C, on each nm². Only the largest amounts are given.", "doses": [{"dose": "Rh(EtCp)(chd)", "gases_given_off_less_taken_up": {"H2(g)": 6.3, "H2O(g)": 4.5, "Rh(EtCp)(chd)(g)": -2.6, "CO2(g)": 2.3, "C6H6(g)": 2.1, "CO(g)": 0.2, "chd(g)": 0.0077}, "left_after_its_purge": {"O*": 3.9, "CCHCHCHCCHC*": 1.1, "CCHCHC(C)CHC*": 0.67, "CCHC*": 0.63, "CCHCHC*": 0.59, "CCHCCHC*": 0.11}}, {"dose": "O2", "gases_given_off_less_taken_up": {"O2(g)": -24, "CO2(g)": 18, "H2O(g)": 4.0, "H2(g)": 0.44}, "left_after_its_purge": {"O*": 13}}, {"dose": "NH3", "gases_given_off_less_taken_up": {"O2(g)": 0.018}, "left_after_its_purge": {"O*": 13}}]}, "simulated_window_up_to_400_°C": {"rev-vdW-DF2": "150 to 400 °C", "r²SCAN+rVV10": "225 to 400 °C", "optB88-vdW": "200 to 400 °C", "RPBE": "none", "agreement": "The functionals disagree on whether there is one.", "rev-vdW-DF2, if every adsorbate crowds every other": "375 to 400 °C", "rev-vdW-DF2, if the steps whose tops weren't found have no barrier": "175 to 400 °C", "what the precursor's own deposition leaves of each window if its carbon can also become graphite with no barrier": {"rev-vdW-DF2": "150 to 300 °C", "r²SCAN+rVV10": "225 to 325 °C", "optB88-vdW": "200 to 300 °C"}, "caveat": "Within rev-vdW-DF2's window, a long dose of the precursor by itself favours solid C. It might go on decomposing on that solid, which the model can't show, so a real window may end far lower.", "solids_within_a_cycle": "At 275 °C rev-vdW-DF2 favours solid C after Rh(EtCp)(chd), by 0.72 eV an atom; and RhO2 after O2, by 0.39 eV an atom; and RhO2 after NH3, by 0.39 eV an atom. The model keeps such atoms on top, for another dose to remove, so a real film may be less pure, or that solid.", "self-limited growth, without the window's other conditions": {"rev-vdW-DF2": "150 to 400 °C", "r²SCAN+rVV10": "175 to 400 °C", "optB88-vdW": "150 to 400 °C", "RPBE": "none"}}}